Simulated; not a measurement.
{"molecule": "CuBr2", "what": "How copper dibromide ionises, takes up an electron and breaks into ions, in the gas", "formula": "Br2Cu", "about": "Each species is calculated as one molecule in vacuum, in its lowest form found. Molecules are chosen to fill series, and some have never been made.", "series": ["The ions of MBr2, in the gas", "The ions of CuX2, in the gas", "The ions of CuCl₂₋ₙBrₙ, in the gas", "Ions by the loss of Br from MBr2, in the gas", "Ions by the loss of X from CuX2, in the gas"], "method": {"program": "PySCF 2.15.1, with density fitting. Our own code converges most of its orbitals, by direct minimisation, moves the atoms, and does some of its sums in a faster order.", "structures": "Relaxed in ωB97X-D3(BJ) and def2-TZVP (def2-SVP on C and H past 12 atoms), with core potentials beyond Kr, and with diffuse s and p functions for an anion. Differences of its forces gave the harmonic vibrations. Hirshfeld's charges and spins rest on spherical, spin-restricted Hartree–Fock atoms in their ground configurations, with fractional fillings.", "search": "A neutral's shapes, conformers and spins were searched with the learned potential OrbMol-v2, and then with DFT. Each ion was relaxed in its likely spins, first in def2-SVP, from the neutral's structure, from forms that the potential proposed and, with up to 8 atoms, from stretched and bent ones. It's the lowest form that any start reached, even if its bonds changed. Other isomers weren't searched for, and may lie lower.", "energies": "Differences of single points on those structures, with all electrons and scalar relativity (X2C), in x2c-TZVPPall with diffuse s, p and d functions (on H, x2c-TZVPall with a diffuse s). Each electronic state is the lowest found in ωB97X-D3(BJ), and the other methods start from it. Open shells are unrestricted, and so is a singlet where that was found to lower it. The main method is ωB97M-V, whose VV10 term is added after convergence, and B2GP-PLYP is a double hybrid. Each species has the spin that is lowest in ωB97M-V, unless all three other functionals put another lower. PBE0, and r²SCAN more so, tend to spread a hole or an extra electron too widely, which makes such ions too stable. An anion counts only if it holds its electron, in ωB97M-V and at its own structure, since the energy of one that doesn't depends on the basis.", "CCSD(T)": "On BHandHLYP's determinant of the same state, in x2c-QZVPPall with diffuse s to f functions (on H, x2c-TZVPPall with diffuse s and p). The empty orbitals are cut to the natural ones with fillings over about 10⁻⁴, and MP2 adds the rest. The valence is correlated, with the outer core of groups 1 to 12 and the filled d shell of groups 13 and 14. It isn't extrapolated to a complete basis.", "shared_terms": "Every method's value includes the same spin–orbit shift, from two-component X2C with Boettger's screening, in a split-valence basis, with 30% exact and 70% non-collinear Slater exchange, whose spin part is scaled where a transition metal's spin would otherwise change. In tests that scaling itself lowered a state by up to 0.14 eV (2% of an ionisation energy), and which states had it isn't recorded. The shift can also miss much of a degenerate level's lowering, which matters most in small radicals of heavy metals. Adiabatic values and thresholds are for 0 K, with the same unscaled zero-point energies. Vertical ones have none. An affinity is positive where the anion lies below the neutral.", "neutrals_whose_search_was_refined_in_PBE0-D3(BJ)_in_dft": ["CuBr2", "CuBr"]}, "checks_against_measurements": ["On 24 measured vertical ionisation energies of transition metals' compounds (d⁰ and d¹⁰ halides and oxides, metallocenes and two carbonyls), ωB97M-V is off by a mean of 0.22 eV (2.3%), which passes the limit of 5% that was set beforehand, as do its trends. Its mean signed error is -0.7%, and its largest is 0.64 eV. Its differences between related molecules are 32% off, and 27 of the 30 that are clearly not zero have the right sign. The other methods' mean errors are PBE0-D3(BJ) 3.5% on 24, r²SCAN-D4 4.2% on 24, B2GP-PLYP-D3(BJ) 4.2% on 24, CCSD(T) 1.6% on 16.", "On 23 measured adiabatic ionisation energies of transition metals' compounds (small oxides, carbonyls, Cp compounds and three monofluorides), ωB97M-V is off by a mean of 0.22 eV (2.9%), which passes the limit of 5% that was set beforehand, as do its trends. It had no case like this one, so this counts as unchecked.", "On 36 measured adiabatic electron affinities of transition metals' compounds (mostly oxides and carbonyls, with only two halides), ωB97M-V is off by a mean of 0.20 eV (9.8%), which passes the limit of 12% that was set beforehand, as do its trends. Its mean signed error is -5.6%, and its largest is 0.82 eV. Its differences between related molecules are 32% off, and 71 of the 72 that are clearly not zero have the right sign. The other methods' mean errors are PBE0-D3(BJ) 9.5% on 36, r²SCAN-D4 10.7% on 36, B2GP-PLYP-D3(BJ) 18.5% on 36, CCSD(T) 4.9% on 30.", "On 14 measured vertical detachment energies (two thirds of them of metal halides' closed-shell anions), ωB97M-V is off by a mean of 0.13 eV (2.7%), but that is too few to judge. It gave no value for 1 more. Its mean signed error is -2.0%, and its largest is 0.22 eV. Its differences between related molecules are 17% off, and 5 of the 5 that are clearly not zero have the right sign. The other methods' mean errors are PBE0-D3(BJ) 11.1% on 14, r²SCAN-D4 15.0% on 14, B2GP-PLYP-D3(BJ) 5.4% on 14, CCSD(T) 1.2% on 14.", "On 16 measured thresholds of dissociative ionisation (of halomethanes, three hydrides and three carbonyls), ωB97M-V is off by a mean of 0.25 eV (2.1%), which passes the limit of 3% that was set beforehand, as do its trends. It had no case like this one, so this counts as unchecked.", "Vertical affinities and the other thresholds have no check of their own."], "check_of_the_search": "120 of these molecules, of up to 25 atoms, were drawn at random and calculated again from other starts, with twice the search. Of 63 main-group ones, 59 kept their ionisation energies and adiabatic affinity within 0.05 eV (about 0.5% of an ionisation energy), and in 1 a value changed by over 0.2 eV or only one search found the ion. Of 57 with a transition metal, 54 kept their ionisation energies and adiabatic affinity within 0.05 eV (about 0.5% of an ionisation energy), and in none a value changed by over 0.2 eV or only one search found the ion.", "check_in_a_second_code": "Psi4 1.11 repeated ωB97M-V's single points for 56 small molecules drawn at random, from its own first guess and with no search for the electronic state. Of 99 adiabatic ionisation energies and affinities, 88 agree within 0.02 eV (about 0.2% of an ionisation energy, or 1% of an affinity), and 9 differ by over 0.1 eV. In 8 of those Psi4's total energies are the higher, as they would be if it stopped in a higher state. The median difference is 0.3 meV. ", "doubts": ["Some of these results are doubtful; see the notes after them."], "ionisation": {"vertical_ionisation_energy": {"eV": {"ωB97M-V": 10.05, "PBE0-D3(BJ)": 10.11, "r²SCAN-D4": 9.84, "B2GP-PLYP-D3(BJ)": 9.33, "CCSD(T)": 10.0}, "agreement": "They agree on its sign, and span 0.78 eV (8% of ωB97M-V's).", "of_which_eV": {"spin–orbit": -0.09}}, "adiabatic_ionisation_energy": {"eV": {"ωB97M-V": 9.99, "PBE0-D3(BJ)": 10.11, "r²SCAN-D4": 9.91, "B2GP-PLYP-D3(BJ)": 9.31, "CCSD(T)": 9.96}, "agreement": "They agree on its sign, and span 0.80 eV (8% of ωB97M-V's).", "of_which_eV": {"zero-point": -0.01, "spin–orbit": -0.14}}, "the_ion's_relaxation_from_the_neutral's_structure_in_ωB97M-V_eV": 0.0, "the_orbital_that_is_emptied_in_ωB97M-V": {"percent_on": {"Br 4p": 85, "Cu 3d": 14}, "rms_radius_Å": 2.3, "without_that_electron_it_is_a": "triplet"}}, "attachment": {"vertical_electron_affinity": {"eV": {"ωB97M-V": 4.16, "PBE0-D3(BJ)": 3.89, "r²SCAN-D4": 3.68, "B2GP-PLYP-D3(BJ)": 4.94, "CCSD(T)": 4.37}, "agreement": "They agree on its sign, and span 1.26 eV (30% of ωB97M-V's).", "of_which_eV": {"spin–orbit": -0.13}}, "adiabatic_electron_affinity": {"eV": {"ωB97M-V": 4.2, "PBE0-D3(BJ)": 3.92, "r²SCAN-D4": 3.68, "B2GP-PLYP-D3(BJ)": 4.97, "CCSD(T)": 4.4}, "agreement": "They agree on its sign, and span 1.29 eV (31% of ωB97M-V's).", "of_which_eV": {"zero-point": 0.0, "spin–orbit": -0.13}}, "anion's_vertical_detachment_energy": {"eV": {"ωB97M-V": 4.34, "PBE0-D3(BJ)": 4.04, "r²SCAN-D4": 3.8, "B2GP-PLYP-D3(BJ)": 5.1, "CCSD(T)": 4.55}, "agreement": "They agree on its sign, and span 1.30 eV (30% of ωB97M-V's).", "of_which_eV": {"spin–orbit": -0.13}}, "the_ion's_relaxation_from_the_neutral's_structure_in_ωB97M-V_eV": -0.04, "the_extra_electron's_orbital_in_the_relaxed_anion_in_ωB97M-V": {"percent_on": {"Cu 3d": 55, "Br 4p": 44}, "rms_radius_Å": 1.9, "without_that_electron_it_is_a": "doublet"}}, "breaking": {"a_threshold_is": "The least energy that an electron has to bring, for two parts at rest in their lowest forms. An ion can appear later than that, since no barrier or rate of breaking is calculated, and attachment happens only at the molecule's resonances, which aren't calculated either. A negative threshold means that the step gives out energy. To break a bond into neutrals or an ion pair, an electron usually has to excite the molecule first, which can take several eV more than the energy given. Only the breaks that are listed were calculated, and another, such as one within a ligand or the loss of H2 or HX, may need less.", "breaks": [{"parts": [{"species": "CuBr", "name": "copper monobromide", "spins": {"CuBr": "singlet", "CuBr⁺": "doublet", "CuBr⁻": "doublet"}, "in_ωB97M-V_eV": {"adiabatic ionisation energy": 9.48, "adiabatic electron affinity": 1.31}}, {"species": "Br", "name": "bromine atom", "spins": {"Br": "doublet", "Br⁺": "triplet", "Br⁻": "singlet"}, "in_ωB97M-V_eV": {"adiabatic ionisation energy": 11.71, "adiabatic electron affinity": 3.23}}], "thresholds": [{"bond dissociation energy at 0 K": "CuBr2 → CuBr + Br", "eV": {"ωB97M-V": 1.97, "PBE0-D3(BJ)": 2.32, "r²SCAN-D4": 2.8, "B2GP-PLYP-D3(BJ)": 1.3, "CCSD(T)": 1.98}, "agreement": "They agree on its sign, and span 1.50 eV (76% of ωB97M-V's).", "of_which_eV": {"zero-point": -0.02, "spin–orbit": -0.03}}, {"dissociative ionisation": "e⁻ + CuBr2 → CuBr⁺ + Br + 2 e⁻", "eV": {"ωB97M-V": 11.45, "PBE0-D3(BJ)": 11.79, "r²SCAN-D4": 12.19, "B2GP-PLYP-D3(BJ)": 10.85, "CCSD(T)": 11.54}, "agreement": "They agree on its sign, and span 1.34 eV (12% of ωB97M-V's).", "of_which_eV": {"zero-point": -0.03, "spin–orbit": -0.18}, "dissociation_energy_of_CuBr2⁺_into_these_in_ωB97M-V_eV": 1.45}, {"dissociative ionisation": "e⁻ + CuBr2 → CuBr + Br⁺ + 2 e⁻", "eV": {"ωB97M-V": 13.68, "PBE0-D3(BJ)": 14.07, "r²SCAN-D4": 14.61, "B2GP-PLYP-D3(BJ)": 12.97, "CCSD(T)": 13.66}, "agreement": "They agree on its sign, and span 1.64 eV (12% of ωB97M-V's).", "of_which_eV": {"zero-point": -0.02, "spin–orbit": -0.08}, "dissociation_energy_of_CuBr2⁺_into_these_in_ωB97M-V_eV": 3.69}, {"dissociative attachment": "e⁻ + CuBr2 → CuBr⁻ + Br", "eV": {"ωB97M-V": 0.66, "PBE0-D3(BJ)": 0.91, "r²SCAN-D4": 1.21, "B2GP-PLYP-D3(BJ)": -0.05, "CCSD(T)": 0.61}, "agreement": "They leave its sign open, as one is within 0.05 eV of zero, and span 1.26 eV (191% of ωB97M-V's).", "of_which_eV": {"zero-point": -0.03, "spin–orbit": -0.02}, "dissociation_energy_of_CuBr2⁻_into_these_in_ωB97M-V_eV": 4.87}, {"dissociative attachment": "e⁻ + CuBr2 → CuBr + Br⁻", "eV": {"ωB97M-V": -1.26, "PBE0-D3(BJ)": -0.94, "r²SCAN-D4": -0.53, "B2GP-PLYP-D3(BJ)": -1.93, "CCSD(T)": -1.28}, "agreement": "They agree on its sign, and span 1.40 eV (111% of ωB97M-V's).", "of_which_eV": {"zero-point": -0.02, "spin–orbit": 0.13}, "dissociation_energy_of_CuBr2⁻_into_these_in_ωB97M-V_eV": 2.95}, {"ion pair": "e⁻ + CuBr2 → CuBr⁺ + Br⁻ + e⁻", "eV": {"ωB97M-V": 8.22, "PBE0-D3(BJ)": 8.53, "r²SCAN-D4": 8.86, "B2GP-PLYP-D3(BJ)": 7.62, "CCSD(T)": 8.28}, "agreement": "They agree on its sign, and span 1.24 eV (15% of ωB97M-V's).", "of_which_eV": {"zero-point": -0.03, "spin–orbit": -0.02}}]}], "notes": ["In ωB97M-V the lowest dissociative ionisation here is e⁻ + CuBr2 → CuBr⁺ + Br + 2 e⁻, at 11.45 eV. It's the lowest in the other methods too.", "In ωB97M-V the lowest dissociative attachment here is e⁻ + CuBr2 → CuBr + Br⁻, at -1.26 eV. It's the lowest in the other methods too."]}, "structures": [{"species": "CuBr2", "spin": "doublet", "⟨S²⟩_in_ωB97M-V": 0.76, "in_ωB97X-D3(BJ)": {"parts": [{"part": "Cu", "count": 1, "Hirshfeld_charge_e": 0.46, "Hirshfeld_spin": 0.48}, {"part": "Br", "count": 2, "distances_Å": {"Cu–Br": 2.19}, "Hirshfeld_charge_e": -0.23, "Hirshfeld_spin": 0.26}], "angles_degrees": {"Br–Cu–Br": [180]}, "zero_point_energy_eV": 0.043, "harmonic_wavenumbers_cm⁻¹": "22 46 222 405", "atoms_Å": "Cu 0.000 0.000 0.000; Br -1.842 0.454 1.094; Br 1.843 -0.453 -1.094"}}, {"species": "CuBr2⁺", "spin": "triplet", "⟨S²⟩_in_ωB97M-V": 2.01, "spins_relaxed": ["singlet", "triplet", "quintet"], "electronic_energies_of_other_low_spins_over_this_one_eV": {"singlet": {"ωB97M-V": 0.03, "PBE0-D3(BJ)": 0.07, "r²SCAN-D4": 0.2, "B2GP-PLYP-D3(BJ)": 0.02, "note": "This is a mixture of spins (⟨S²⟩ is 1.01 in ωB97M-V), so the pure singlet's gap may differ much. It's probably about twice as large."}}, "starts_relaxed": {"by the learned potential": 36, "by DFT": 12}, "in_ωB97X-D3(BJ)": {"parts": [{"part": "Cu", "count": 1, "Hirshfeld_charge_e": 0.48, "Hirshfeld_spin": 0.27}, {"part": "Br", "count": 2, "distances_Å": {"Cu–Br": 2.263}, "Hirshfeld_charge_e": 0.26, "Hirshfeld_spin": 0.86}], "angles_degrees": {"Br–Cu–Br": [179]}, "zero_point_energy_eV": 0.033, "harmonic_wavenumbers_cm⁻¹": "48 50 164 264", "atoms_Å": "Cu 0.000 0.000 0.000; Br -1.902 0.437 1.145; Br 1.897 -0.467 -1.142"}}, {"species": "CuBr2⁻", "spin": "singlet", "starts_relaxed": {"by the learned potential": 20, "by DFT": 6}, "in_ωB97X-D3(BJ)": {"parts": [{"part": "Cu", "count": 1, "Hirshfeld_charge_e": 0.1}, {"part": "Br", "count": 2, "distances_Å": {"Cu–Br": 2.277}, "Hirshfeld_charge_e": -0.55}], "angles_degrees": {"Br–Cu–Br": [180]}, "zero_point_energy_eV": 0.041, "harmonic_wavenumbers_cm⁻¹": "81 82 180 320", "atoms_Å": "Cu 0.000 0.000 0.000; Br -1.935 0.465 1.108; Br 1.935 -0.465 -1.107"}}], "notes_on_the_results": {"doubts": ["The double hybrid lies 0.79 eV outside the other functionals' range for the vertical electron affinity (and over 0.6 eV for the adiabatic ionisation energy, the anion's vertical detachment energy, the adiabatic electron affinity and 4 thresholds). Either side may be wrong, as where one determinant describes a species badly.", "The singlet of CuBr2⁺ lies too close to its triplet to be sure of its spin.", "In r²SCAN-D4 the adiabatic ionisation energy is above the vertical one, by up to 0.12 eV in electronic energy, which a method's own lowest structures and states couldn't give. These are single points on ωB97X-D3(BJ)'s, so at least one of the two values is poor there."]}, "run_times": ["ωB97X-D3(BJ) relaxations of a neutral species, with its vibrations, and its single points in four functionals and with spin–orbit coupling, and its ions at that structure, its Hartree–Fock orbitals and its dipole in small fields, in PySCF, 3 runs (1 to 3 atoms): 18 to 876 s each on 4 vCPUs (AMD EPYC).", "CCSD(T) in a quadruple-zeta basis, in PySCF, 6 runs (3 atoms): 100 to 438 s each on 16 vCPUs (AMD EPYC, Intel Xeon).", "search over the ions' shapes, conformers and spins, with the learned potential OrbMol-v2 (3 atoms): 17 s on 4 vCPUs (AMD EPYC).", "ωB97X-D3(BJ) relaxations of a cation, with its vibrations, and its single points in four functionals and with spin–orbit coupling, in PySCF, 3 runs (1 to 3 atoms): 17 to 823 s each on 4 vCPUs (AMD EPYC, Intel Xeon).", "ωB97X-D3(BJ) relaxations of an anion, with its vibrations, and its single points in four functionals and with spin–orbit coupling, in PySCF, 3 runs (1 to 3 atoms): 22 to 464 s each on 4 vCPUs (AMD EPYC).", "CCSD(T) in a quadruple-zeta basis, in PySCF, 3 runs (2 atoms): 117 to 195 s each on 8 vCPUs (AMD EPYC).", "CCSD(T) in a quadruple-zeta basis, in PySCF, 3 runs (1 atoms): 13 to 16 s each on 4 vCPUs (AMD EPYC)."]}